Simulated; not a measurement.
{"formula": "Cs4Au2O", "space_group": "C2/m", "property": "Mössbauer parameters", "of": {"nucleus": "197Au"}, "method": {"name": "r²SCAN", "program": "dft", "known_error": "Those of linear gold(I) were 11 to 38% too small, and those of square-planar gold(III) up to 1.9 mm/s off, most of all where the measured one is near zero."}, "notes": ["Spin–orbit coupling is left out, which can move the gradients at and beside Au. In our tests it moved some heavy elements' by next to nothing, and Bi's in Bi₂Se₃ by over half.", "The line was fitted to shifts from −1.47 to +2.45 mm/s, so one outside that range may be further off.", "The remaining notes are on the crystal's structure and ground state.", "In an intermetallic compound, boride, carbide or silicide of a transition metal, the gap in r²SCAN can be too wide as well as too narrow."], "values": {"sites": {"Au": {"isomer_shift_mm_per_s": null, "quadrupole_splitting_mm_per_s": 0.43, "Vzz_1e21_V_per_m2": 4.0, "asymmetry": 0.12, "Vzz_axis": "at 57° to its shortest bond (to Cs)"}}}, "structure": {"cell": {"a": 13.925, "b": 4.473, "c": 9.512, "beta": 115.53}, "sites": [["Cs", "4i", 0.0606, 0, 0.3273], ["Cs", "4i", 0.3536, 0, 0.9532], ["Au", "4i", 0.3493, 0, 0.3375], ["O", "2a", 0, 0, 0]], "relaxed_in": "r²SCAN", "starting_structure": "a calculated one from the Alexandria database"}, "ground_state": {"method": "r²SCAN", "program": "dft", "energy_above_hull_meV_per_atom": 38, "magnetic_order": "none"}, "notes_on_the_results": {"notes": ["The parameters are for atoms at rest. Velocities are for the γ ray of 77.3 keV. The splitting has the sign of eQVzz, for the ground level's tabulated quadrupole moment Q of +547 mb (Stone, IAEA, INDC(NDS)-0833, 2021).", "At Au the isomer shift comes out as +8.40 mm/s.", "By Löwdin's projections in the DFT code, Au's d orbitals hold 9.83 electrons, and dxy + dx²−y² − (dxz + dyz)/2 − dz² is 0.00, with z along the axis of Vzz. These counts move charge from anions to cations, so they compare only between sites with like neighbours, and to about 0.03 electron. A positive imbalance makes Vzz more positive, but uneven p orbitals, which aren't counted, often outweigh it.", "The isomer shift is against a source in Pt, from the density at the nucleus by a straight line that is fitted to the measured shifts of 12 sites. It misses those by nearly a fifth of their range, so the shift isn't given as a value."]}, "run_times": {"this_property": ["r²SCAN single point with electric field gradients (7 atoms, 144 k-points): 25 s on 4 vCPUs (Intel Xeon).", "r²SCAN single point (7 atoms, 144 k-points): 31 s on 4 vCPUs (Intel Xeon).", "Together these used 3.7 vCPU-minutes."]}}